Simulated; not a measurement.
{"formula": "ZrSi2", "space_group": "Cmcm", "property": "relaxed structure and ground state", "method": {"name": "r²SCAN+D3", "program": "dft", "in_general": "The crystal is relaxed with density functional theory in a plane-wave PAW code, using r²SCAN+D3, with spin. That is r²SCAN, a meta-GGA functional, with the D3(BJ) correction for dispersion forces. DFT starts from a learned potential's guess (PET-MAD or PET-OMat) where that lies near the starting structure, and from the starting structure too where the guess goes far. A few collinear magnetic orders are tried wherever a moment survives, and the relaxation keeps the starting symmetry unless such an order lowers it. All this is at 0 K, for perfectly ordered crystals, without zero-point energy, spin–orbit coupling or a Hubbard U. D3 adds an attraction between pairs of atoms, whose strength goes by their elements and their numbers of neighbours. It is used with Becke–Johnson damping and without its three-body term. D4 has one, but its pair terms differ too, since they depend on charges and have other fitted numbers. In the binding between layers, chains or molecules, that difference outweighed the triples in about half of 38 crystals that we compared. For some elements the pairs' strength can change abruptly with the number of neighbours, which put steps of up to 75 meV per atom in the energies of their measured crystals as we scaled the cells. Such steps turned up with Cr, Mn, Fe, Co, Ni, Ge, Mo, Tc, Ru, Pd, In, Sn, W, Re, Tl and Pb, though seldom with some of them."}, "values": {"volume_Å3_per_atom": 16.46, "density_g_per_cm3": 4.96, "formation_energy_eV_per_atom": -0.704, "band_gap_eV": 0.0, "magnetic_order": "none"}, "structure": {"cell": {"a": 3.669, "b": 14.742, "c": 3.651}, "sites": [["Zr", "4c", 0, 0.1056, 0.25], ["Si", "4c", 0, 0.4479, 0.25], ["Si", "4c", 0, 0.7498, 0.25]], "relaxed_in": "r²SCAN+D3", "starting_structure": "a measured one from the Crystallography Open Database", "before_relaxation": {"space_group": "Cmcm", "cell": {"a": 3.706, "b": 14.735, "c": 3.672}, "sites": [["Zr", "4c", 0, 0.1054, 0.25], ["Si", "4c", 0, 0.4478, 0.25], ["Si", "4c", 0, 0.7504, 0.25]]}}, "measured": ["Measured at an unlisted temperature: a = 3.706 Å, b = 14.735 Å and c = 3.672 Å (Zatorska et al., Journal of Alloys and Compounds 346, 154, 2002; COD 1532424). The relaxed volume is 1.5% smaller. In the measured cell, the relaxed fractional coordinates put every atom within 0.01 Å of its measured place."], "notes_on_the_results": {"notes": ["Relaxed ZrSi₂: space group Cmcm, 6 atoms in the primitive cell, 16.46 Å³ per atom, 4.96 g/cm³", "Neighbours: Zr has 10 Si (4 at 2.71, 4 at 2.81 and 2 at 2.96 Å) and 6 Zr (2 at 3.61, 2 at 3.65 and 2 at 3.67 Å). Si1 has 2 Si at 2.39 Å (100° apart) and 6 Zr (4 at 2.71 and 2 at 2.96 Å). Si2 has 4 Si at 2.59 Å and 4 Zr at 2.81 Å.", "Formation energy: −0.704 eV per atom, from ω-Zr (space group P6/mmm; r²SCAN+D3 puts this form 16 meV per atom lower than hcp Zr) and Si (space group Fd-3m).", "Magnetism: no moments. No lower state came from starting with parallel spins.", "Band gap (r²SCAN+D3): none, so it is a metal. Its electrons could fill whole bands, but these overlap the next by at least 1.11 eV. The density of states at the Fermi level, averaged over about 0.1 eV, is 0.20 per eV per atom."]}, "run_times": {"this_calculation": ["r²SCAN+D3 single point, 5 runs (6 atoms): from 5 s (320 k-points, light settings) to 16 s (896 k-points) on 4 vCPUs, summing to 51 s.", "r²SCAN+D3 relaxation (6 atoms, 384 k-points, 6 steps): 20 s on 4 vCPUs (AMD EPYC).", "r²SCAN+D3 relaxation (6 atoms, 896 k-points, 4 steps): 15 s on 16 vCPUs (Intel Xeon).", "r²SCAN+D3 single point with band energies (6 atoms, 448 k-points, bands at 351 k-points): 7 s on 16 vCPUs (Intel Xeon).", "s-dftd3, D3 dispersion energies at several volumes (6 atoms): 1 s on 4 vCPUs (Intel Xeon).", "Together these used 11 vCPU-minutes."]}}